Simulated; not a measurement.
{"formula": "Ti6VNi5", "space_group": "P2/m", "property": "magnetic moments under pressure", "method": {"name": "r²SCAN, from cells of slightly less and more volume with the shape and atoms relaxed, at 0 K", "program": "dft", "known_error": "In our tests of r²SCAN on three strongly magnetic metals, the net moment's fall with pressure was within 12% of the measured one in two of them, but three times too small in YFe₂, and in 29 crystals whose d ln m/d ln V was 1 or more, another meta-GGA found no magnetic order in half, and typically differed by a factor of two in the rest."}, "notes": ["The remaining notes are on the crystal's structure and ground state.", "A non-collinear magnetic order, of which none was calculated, may be lower.", "r²SCAN can give a metal moments that are too large, or that the real one lacks, and can choose the wrong order."], "values": {"log_moment_slope_with_log_volume": 2.49, "hydrostatic_bulk_modulus_GPa": 146}, "structure": {"cell": {"a": 4.358, "b": 5.952, "c": 6.57, "beta": 104.93}, "sites": [["Ti", "2i", 0, 0.2564, 0], ["Ti", "4o", 0.3548, 0.2513, 0.6531], ["V", "1d", 0.5, 0, 0], ["Ni", "1e", 0.5, 0.5, 0], ["Ni", "2m", 0.1048, 0, 0.3135], ["Ni", "2n", 0.1026, 0.5, 0.3188]], "relaxed_in": "r²SCAN", "starting_structure": "a calculated one from the Alexandria database"}, "ground_state": {"method": "r²SCAN", "program": "dft", "energy_above_hull_meV_per_atom": 49, "magnetic_order": "ferrimagnetic"}, "notes_on_the_results": {"notes": ["With 2% less and more volume (steps of 0.02 in ln V), and the shape and atoms relaxed, in the same magnetic order, the pressure changes by +2.96 and −2.86 GPa, which is a bulk modulus of 146 GPa. Each 1% of volume changes a by 0.24%, b by 0.45% and c by 0.32%, and the angles too.", "The integral of the spin density's size, which is 0.46 μB per atom, changes by −5.83% when squeezed and by +4.11% when stretched, so d ln m/d ln V is 2.49. The net moment changes by +0.095 and −0.048 μB per formula unit."]}, "run_times": {"this_property": ["r²SCAN relaxation in a fixed cell, 9 runs (12 atoms, 540 k-points, spin-polarised): from 51 s (1 step) to 2.7 min (4 steps) on 16 vCPUs (Intel Xeon), summing to 18 min."]}}